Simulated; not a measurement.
{"material": "amorphous Ta₃₉Zr₃₈Hf₂₃ oxide", "nominal_atomic_percent": {"Hf": 7.2, "O": 68.7, "Ta": 12.21, "Zr": 11.89}, "how_its_cells_were_made": "The learned potential PET-MAD-S 1.6 cooled 6 melts of about 98 atoms (starting temperature 4000 to 4500 K) at 89 to 98 K/ps, with its pressure corrected to DFT's, to 45% of their starting temperature, and then to 300 K in a few ps. VASP, in r²SCAN+rVV10 without spin, then relaxed each glass's atoms and volume at 0 K. Springs kept the hot anions from pairing. So fast a quench leaves more disorder than a real glass has, and the composition may really crystallise or unmix.", "cell": "Number 6 of 6. One cell's values scatter about the glass's.", "atoms_in_the_cell": {"Hf": 7, "O": 68, "Ta": 12, "Zr": 12}, "structure": {"method": "A learned potential's quench, last relaxed in r²SCAN+rVV10 by our DFT code.", "cubic_cell_side_angstrom": 10.792, "positions_angstrom": {"Hf": [[0.31, 10.08, 5.31], [3.21, 1.72, 6.14], [7.0, 2.48, 7.34], [4.21, 9.46, 8.2], [1.37, 4.04, 7.17], [8.87, 8.43, 6.83], [5.31, 8.9, 4.51]], "O": [[10.47, 9.86, 3.41], [3.6, 0.32, 7.42], [9.34, 6.53, 3.76], [10.47, 7.97, 5.6], [1.83, 9.9, 1.76], [10.64, 4.64, 5.77], [7.72, 4.35, 6.43], [2.26, 7.7, 0.46], [8.71, 1.02, 2.71], [4.57, 7.67, 9.69], [8.27, 8.78, 8.78], [2.51, 8.18, 8.45], [10.24, 7.41, 8.08], [5.29, 4.19, 4.15], [6.36, 10.74, 3.85], [1.15, 0.39, 9.2], [7.36, 7.38, 0.45], [4.1, 3.71, 0.86], [6.26, 4.66, 0.3], [1.89, 5.24, 10.75], [6.1, 2.84, 2.26], [0.23, 3.26, 8.73], [8.7, 9.88, 5.29], [1.81, 6.23, 5.38], [1.45, 1.71, 2.19], [8.91, 3.83, 3.62], [0.64, 4.49, 2.97], [3.27, 4.94, 2.84], [5.86, 9.87, 9.38], [8.68, 9.04, 1.98], [4.24, 5.35, 9.56], [7.28, 0.59, 7.77], [6.82, 5.73, 2.57], [3.87, 0.83, 1.53], [7.62, 2.1, 5.28], [1.21, 7.29, 3.0], [7.52, 7.09, 6.43], [4.63, 6.4, 1.26], [4.86, 5.97, 6.43], [10.39, 1.95, 4.54], [6.96, 6.28, 8.91], [3.57, 9.57, 3.65], [1.84, 0.57, 4.8], [2.56, 2.49, 10.4], [10.24, 10.37, 7.18], [5.27, 2.17, 6.17], [3.47, 10.3, 10.08], [1.83, 5.77, 8.14], [4.97, 8.93, 1.59], [7.04, 0.55, 0.45], [1.85, 9.14, 6.08], [9.48, 1.17, 9.63], [0.19, 3.16, 0.65], [3.13, 3.15, 7.95], [7.11, 8.28, 3.67], [9.55, 5.33, 9.89], [9.72, 6.89, 1.28], [10.41, 8.92, 10.62], [7.85, 3.09, 9.34], [9.25, 2.33, 7.14], [5.74, 3.96, 8.11], [2.68, 3.74, 5.6], [3.96, 1.57, 4.11], [1.18, 1.95, 6.83], [8.66, 3.14, 0.98], [5.32, 1.98, 9.83], [4.35, 7.17, 3.92], [5.12, 8.97, 6.42]], "Ta": [[0.32, 5.96, 4.07], [2.78, 6.68, 9.74], [8.07, 7.09, 2.42], [6.53, 5.6, 7.18], [5.86, 6.47, 10.48], [9.29, 3.19, 5.36], [8.26, 10.18, 3.48], [2.71, 0.48, 3.11], [4.12, 3.38, 9.52], [5.17, 4.66, 2.21], [9.64, 3.52, 10.05], [10.68, 1.19, 8.09]], "Zr": [[10.04, 2.59, 2.51], [9.29, 7.38, 9.99], [2.07, 3.88, 1.3], [6.86, 2.63, 0.36], [7.82, 10.62, 9.42], [5.96, 2.08, 4.2], [3.72, 5.34, 4.89], [3.35, 7.93, 2.2], [2.06, 0.61, 0.11], [5.15, 10.48, 0.43], [0.06, 8.64, 1.74], [1.21, 7.5, 6.97]]}}, "density": {"method": "The volume that VASP's r²SCAN+rVV10 gave after the learned potential's quench.", "known_error": "It was 4% from the measured density (root mean square) in 45 oxide glasses and dense films.", "g_per_cm3": 7.4}, "thermal_conductivity": {"method": "Calculated by the harmonic theory of Allen and Feldman, in r²SCAN+rVV10 without spin, by our plane-wave PAW DFT code. That relaxed the cell's atoms again at its volume, to 0.003 eV/Å, and found its force constants by perturbation theory, at 500 eV and Γ. They were interpolated to 4×4×4 wavevectors, with the long-ranged forces of the Born charges. A mode's diffusivity sums its couplings to the others by the heat flux, and we gave that sum's delta function a Gaussian's standard deviation of 1.1 meV, which is four spacings of the lower half of the modes. The modes have Bose–Einstein statistics, and the structure is frozen at every temperature. Anharmonicity, the long free paths of sound waves, any electrons' heat and a film's interfaces are left out.", "known_error": "It usually reads low, and it failed its check on films. For about 55 bulk oxide glasses at room temperature, it gave a median 0.8 of the measured value, and 0.65 to 1.1 for eight in ten. About a quarter of those were measured as diffusivities, which we multiplied by our own heat capacities. For 19 oxide and nitride films the median was 0.8 too, but that range was 0.5 to 1.6, and it predicted the changes between one laboratory's films no better than assuming none. In–Zn and In–Ga–Zn oxides read 0.45 to 0.75, and no oxide of Hf or Zr could be checked. Other temperatures are nearly unchecked, and the cold values can be much lower still, as Si₃N₄'s was at 100 K.", "at_300_k_w_per_m_k": 0.839, "along_x_y_and_z_at_300_k_w_per_m_k": [0.849, 0.796, 0.873], "by_temperature_w_per_m_k": {"100 K": 0.41, "150 K": 0.566, "200 K": 0.685, "250 K": 0.774, "300 K": 0.839, "400 K": 0.924, "500 K": 0.973, "600 K": 1.0}}, "dielectric_response": {"method": "Perturbation theory in r²SCAN+rVV10 by our DFT code, on a shifted 2×2×2 mesh, with the ions' part from the harmonic modes at Γ. One soft mode can dominate that part in a cell.", "known_error": "These weren't themselves checked against measurements. In 356 oxide cells both constants were a median 2% above those of a method in VASP, whose static constant erred by about 25% against measured oxides. That one was 1.6 to 1.8 times too high for five of nine films with much La or Zr, and only 0.4 to 0.6 of the four highest measured constants, those of Nb₂O₅, SrTa₂O₆, LaLuO₃ and a bismuth borate.", "electronic_dielectric_constant": 4.55, "static_dielectric_constant": 22.0, "mean_born_charges_e": {"Hf": 5.26, "O": -2.54, "Ta": 6.06, "Zr": 5.26}}, "run_times": ["r²SCAN+rVV10 relaxation, perturbation theory with a field and Allen–Feldman sums in our DFT code (99 atoms): 687 s on 16 vCPUs (AMD EPYC)."]}